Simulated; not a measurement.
{"formula": "Hg(NO3)(OH)", "space_group": "P2_1/c", "property": "point defect", "of": {"defect": "F on O's site", "site": ["O", "4e", 0.1095, 0.6305, 0.9024]}, "method": {"name": "r²SCAN+rVV10 supercell at one k-point, searched from several starting structures in PBEsol, relaxed in VASP, given its energies by single points in our DFT code, corrected for its size, and set against HSE06's band edges", "program": "VASP 6.6.1 for the supercells' structures, with our DFT code for their energies, our DFT code for the band edges and the permittivity, and pydefect 0.10.1 for the correction", "known_error": "Twenty donors' levels were 0.15 eV from measured ones on average, but the seven deeper than 0.1 eV were 0.4 off and the worst 1.4; formation energies were 0.5 eV off for Schottky and Frenkel pairs, nearly all in halides, and a like calculation of neutral oxygen vacancies was 0.8 eV off. All those tests but the oxygen vacancies' had VASP's energies for the supercells, and not our DFT code's. The cells weren't relaxed again in our DFT code, which would usually change the energies only slightly."}, "notes": ["Charges from +1 to −1 were calculated, in a supercell of 84 atoms whose images lie 9.7 Å apart. There, at one mean-value k-point, away from Γ, VASP relaxed 13 defect structures with PBEsol, and then, with r²SCAN+rVV10, the best at each charge that the defect held. A relaxation stops, often at its first step in the second functional, once it is predicted to gain under 4 meV more in the first or 8 meV in the second, and that gain is counted. One that runs out of steps may have up to 50 meV left. The size correction (after Kumagai and Oba) uses a static permittivity of 6.5 to 9.4 by axis. Of three sites it is on the one that is lowest at a charge of +1, by 0.80 and 0.84 eV in PBEsol. Its other charges were started only there, and on another site its levels may differ. Of the four sites that O has, only three were calculated.", "The remaining notes are on the crystal's structure and ground state.", "The gap in r²SCAN+rVV10 is typically 20 to 30% too narrow, by our tests."], "caution": "Some of these results are doubtful; see the notes after them.", "values": {"host_band_gap_eV": 3.78, "stable_charges": [1, -1], "transition_levels": [{"charges": "+1/-1", "above_valence_band_eV": 2.4, "below_conduction_band_eV": 1.38}], "formation_energy_with_fermi_level_at_valence_band_top_eV": {"+1": -0.75, "-1": 4.05}, "formation_energy_with_fermi_level_in_mid_gap_eV": 1.14, "growth_for_these_energies": {"chemical_potentials_from_elements_at_0_K_eV": {"F": -2.24, "O": -0.16}, "in_equilibrium_with": ["N₂ gas at 1000 K and 1 bar", "solid H₂O from the Materials Project", "solid HgO from the Materials Project", "solid Hg(OH)F from the Materials Project"]}}, "structure": {"cell": {"a": 6.517, "b": 7.163, "c": 7.621, "beta": 114.42}, "sites": [["Hg", "4e", 0.004, 0.1311, 0.2725], ["N", "4e", 0.4135, 0.159, 0.0811], ["H", "4e", 0.2754, 0.6358, 0.9502], ["O", "4e", 0.1095, 0.6305, 0.9024], ["O", "4e", 0.213, 0.1049, 0.0384], ["O", "4e", 0.4266, 0.5722, 0.2977], ["O", "4e", 0.4434, 0.2005, 0.4961]], "relaxed_in": "r²SCAN+rVV10", "starting_structure": "a calculated one from the Materials Project"}, "ground_state": {"method": "r²SCAN+rVV10", "program": "our DFT code", "energy_above_hull_meV_per_atom": 0, "magnetic_order": "none"}, "notes_on_the_results": {"notes": ["Aligned by the mean electrostatic potential, HSE06's valence-band top lies 0.87 eV below r²SCAN+rVV10's, and its conduction-band bottom 0.54 eV above r²SCAN+rVV10's, whose gap is 2.37 eV with the supercell's settings. These values leave out spin–orbit coupling, which narrows the ground state's gap by 0.03 eV. Unless it is said below, a deep level stays put while those edges move, so its depth changes by that edge's shift.", "The formation energies and levels are from single points in our DFT code with r²SCAN+rVV10, at the same k-point, on the structures that VASP relaxed: the perfect cell's and the defect's at charges of +1, 0 and −1, and also as the trapped electron distorts it. The elements' energies are our DFT code's too, as the chemical potentials are. The structures, the spins, the orbitals that decide which states count and the relaxation that follows a capture are VASP's. So are r²SCAN's own gap and band edges above.", "The level (+1/−1) takes more than one electron at once (negative U), and there the charge 0 lies 0.48 eV higher with its electron self-trapped (and its self-interaction taken out).", "At a charge of +1, it has 1 H at 1.38 Å, where O had 1 H at 0.99 Å. At a charge of −1, it has 1 H at 0.99 Å, where O had 1 H at 0.99 Å, and lies 1.9 Å off the site, and one H atom has moved 1.3 Å away from the defect's site.", "By these energies the crystal can't form from H₂, N₂ and O₂ at 1000 K and 1 bar (−0.71 eV for H, −1.03 eV for N and −1.10 eV for O), so the growth that needs the least of those gases is taken, whether or not it is the best.", "The following capture's numbers are only for information, and aren't settled, since one of its two states is never stable. At a charge of 0 the defect can capture a hole from the valence-band top, which frees 2.88 eV. The atoms then move, by 3.9 amu^½ Å in mass-weighted distance, and give 1.09 eV to phonons, so the emission peaks at 1.79 eV. Of that relaxation, 0.31 eV is the correction for the cell's size, mostly for the ions' polarisation beyond it. The motion and its forces are only those within the cell. By the forces that set off that motion, the phonons' mean energy is 60 meV, and so the Huang–Rhys factor is 18. That makes the band 0.60 eV wide at half its height in the cold, and 0.66 eV at 300 K. The two states' parabolas cross 0.74 eV up, which is the classical barrier to capture without light. Any error in HSE06's gap passes into these energies. This capture is at the level (+1/0), 2.88 eV above the valence-band top and 0.90 eV below the conduction-band bottom. That isn't among the levels above, since the state at a charge of 0 misses being stable by 0.48 eV where it comes nearest. In that state the electron traps itself. 50% of its orbital is on one Hg, with 11% on one O nearby. The Hg's bond to O, of 2.19 Å, lengthens by 0.21 Å, and its bond to F, of 2.30 Å, lengthens by 0.25 Å.", "With the Fermi level at the valence-band top, the formation energy is 2.13 eV at a charge of 0. By these runs that charge is never stable.", "With the Fermi level less than 0.75 eV above the valence-band top its energy is below zero, so it would form until it had pushed the Fermi level back.", "Only the nearest neighbours are listed, so longer bonds may be left out. HSE06 often makes so wide a gap too narrow, by a few tenths of an eV or, in the widest, by over 2 eV, so levels may lie further from one edge or both than is given, and one just inside the true gap may be missed. The edges' error also passes into the formation energies of charged states, and of those with a shallow or localised carrier."]}, "run_times": {"this_property": ["Our DFT code, r²SCAN single point (28 atoms, 36 k-points): 7 s on 4 vCPUs (AMD EPYC 9R45).", "Our DFT code, r²SCAN single point (28 atoms, 120 k-points): 10 s on 16 vCPUs (AMD EPYC).", "Our DFT code, r²SCAN single point with band energies, 2 runs (28 atoms, 36 k-points): 8 s (bands at 16 k-points) and 14 s (bands at 92 k-points) on 16 vCPUs (AMD EPYC).", "Our DFT code, HSE06 single point with band energies (28 atoms, 36 k-points, bands at 1 k-point): 3.2 min on 16 vCPUs (Intel Xeon).", "Our DFT code, r²SCAN single point with band energies (28 atoms, 60 k-points, bands at 4 k-points): 12 s on 16 vCPUs (Intel Xeon).", "Our DFT code, r²SCAN DFPT Γ-point phonons, permittivity and Born charges with their ground state (28 atoms, 48 k-points, further k-points of its own for the field's response): 1.9 min on 16 vCPUs (Intel Xeon).", "pydefect, finite-size charge corrections, 21 runs: 2 to 5 s each on 4 vCPUs, summing to 64 s.", "Our DFT code, r²SCAN+rVV10 single point, 5 runs (84 atoms, 1 k-point): from 20 s to 45 s (spin-polarised) on 4 vCPUs (Intel Xeon), summing to 2.4 min.", "Our DFT code, r²SCAN+rVV10 single point with band energies, 2 runs (28 atoms, 60 k-points): 22 s (bands at 13 k-points) and 44 s (bands at 4 k-points) on 4 vCPUs (Intel Xeon).", "Its runs, timed or not, include those on the perfect crystal, and any on an element, but not those behind its hull of competing phases."]}}